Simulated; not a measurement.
{"film": "RuAl", "face": "RuAl(100)", "precursor": "Ru(acac)2(CO)2", "co_reactants": ["Al(CH3)2Cl", "H2"], "abbreviations": {"Hacac": "acetylacetone (enol), C5H8O2", "acac": "acetylacetonate, C5H7O2"}, "about": "A calculated cycle of thermal atomic layer deposition (ALD), in growth on one face of the film itself, so it says nothing of nucleation on another material. Its values are calculated, and use a measurement only where they say so. The precursor and the process may never have been tried, and volatility wasn't calculated. * marks an adsorbed species, (g) a gas and (s) a solid. Formulas show which atoms are joined, and no multiple bonds.", "caveat": "In rev-vdW-DF2's tests of this slab with Cl, CO and an adatom, a finer k-mesh than the energies' moved an energy of adsorption by up to 0.02 eV (0.9%), a wider cell (where the site was the same) by 0.02 eV (0.9%), and more held layers by 0.02 eV (1.2%), where the percentages are of those energies' mean size.", "series": ["Thermal ALD on RuAl(100) with Al(CH3)2Cl and then H2, in which the metal's precursor changes", "Thermal ALD on RuAl(100) from Ru(acac)2(CO)2, in which the co-reactant changes", "Thermal ALD from Ru(acac)2(CO)2 and Al(CH3)2Cl and then H2, in which the film or its face changes"], "conditions": "Ru(acac)2(CO)2 at 10 Pa for 2 s, then Al(CH3)2Cl at 100 Pa for 10 s, then H2 at 100 Pa for 10 s, each followed by 5 s in vacuum. Single Al(CH3)2Cl units are in equilibrium with larger molecules, which are taken to land as such units with no barrier.", "method": {"slab": "The slab was cut from the crystal at rev-vdW-DF2's lattice (a = 2.993 Å), and is 8.8 Å thick, with its lowest 57% of atoms held and Al outermost. In rev-vdW-DF2 it had the lowest surface energy of 8 endings of 5 low-index faces that aren't polar, each in its smallest cell, at chemical potentials midway between those of the film's equilibria with its two neighbouring solids.", "dft": "Plane-wave PAW DFT in our DFT code. Each adsorbed fragment and each step was calculated alone on a slab about 11 to 14 Å wide. Learned potentials proposed poses and paths, and rev-vdW-DF2 gave the structures and the adsorbates' harmonic vibrations. r²SCAN+rVV10, optB88-vdW and RPBE are single points on those. optB88-vdW is close kin to rev-vdW-DF2, so their agreement shows little. RPBE has no dispersion, and can leave a molecule unbound on those structures, which acts as a false barrier to its landing, so its kinetics means little for bulky precursors.", "network": "The steps were listed by rule: the loss of each ligand, the scissions of small fragments, chosen transfers of H and of ligands, and the ways to volatile products. A step outside that list may be faster. A metal complex or silane that any of our cycles doses is taken only in the pose in which it lands, even where a step makes it on the face. Some have a form that is lower by 0.2 to about 2 eV, so such a step can be far too slow. A larger ligand breaks down only by the one or two routes that a rough search with the learned potential PET-MAD found easiest, and takes H in one order. That choice matters: for one Ru precursor, adding other cycles' carbon fragments cut the growth 7 to 600 times, and the precursor's own deposition thousands of times. The co-reactant by itself runs on all this cycle's steps, which depend on the precursor's ligands, so its own deposit, and whether growth counts as self-limited, can differ greatly between cycles on one face.", "rates": "Harmonic transition-state theory, on the adsorbates' own modes less a saddle's lowest, with those under 50 cm⁻¹ raised to that, and ideal gases with their full entropy. There's no tunnelling, and equivalent paths count once. Diffusion and a molecule's landing in its adsorbed state are assumed to have no barrier. An atom joins or leaves a solid, with no barrier, as a bare adatom. On a flat face a lone one usually lies well above the solid, so the last ligand may leave more easily at a real step or island. A metal atom can also do so with one of the face's O, as at a kink, and in a further run with one halogen. Either can give etching, which may or may not be real. Where DFT's layers of a compound film's own elements, or of Al or Zn, gather into islands, atoms also pass straight between those and the solids, which can speed etching as well as growth, though a step's values are a lone adatom's. Other atoms first have to leave theirs.", "simulation": "Our own mean-field rate equations, with 15 sites a nm² and nothing fitted to measurements, ran from the clean face for up to 100 cycles. Residues can go on building up for thousands, so even a growth that isn't marked as still changing may later fall, or stop. By-products never return, one with a metal, Si or B but no C or H leaves no faster than its vapour pressure in that functional allows (where it isn't also a reactant, and the calculated solids and 100 Pa of O2 can make it up; RPBE's is often many powers of ten above the others', and can give false etching), and the face keeps its structure. In a cycle, residues stay on top and block the face, and a solid that their chemical potentials favour is only noted. The precursor was also run by itself, on the steps that all its cycles on this face share, and once more with its metal's carbides, nitrides, oxides and phosphides free to grow and one atomic layer of the film within reach. Any carbon of its own can also become graphite, with no barrier, in a third such run, and in no other. In those three its own O, and its N except on a nitride, are crowded as its other fragments are. No other solid has a surface of its own, so the model can miss the growth of an oxide that ends a real window. The cycles ended sooner only where they repeated exactly, or were very slow to integrate. Any others are marked as still changing if their deposit varied by over 5% plus 0.005 atoms a nm² in the last 30, unless they swing. A swing's mean can depend on the time steps. The metal and each calculated compound of the film's two elements can grow, with no barrier to nucleation or to mixing, though a bare metal atom reaches a compound only through its pure solid, and one atomic layer of the earlier film can react in each cycle, or in the whole of a reactant's run by itself. Many windows rest on that depth. Bare foreign adatoms that are under 1e-20 a site name no solid, unless the face also holds islands of them, or bare carbon chains. A gas whose solids weren't calculated is assumed to have another halide's vapour pressure: RuCl3 takes RuI3's. In rev-vdW-DF2 at 300 °C, 37 pairs of one metal's like chlorides, bromides and iodides, of which at least one was under 100 Pa, differed by a mean 0.8 powers of ten (6% of the free energy of vaporisation), and Mo's and Rh's fluorides by up to 4.", "crowding": "A fragment's binding weakens as in DFT's layers of it, or of one with the same two or more atoms other than H, and steeply beyond the densest, which a small cell can make too sharp for a large ligand. Any other, and NH3, is raised by the layer's spreading pressure times its van der Waals footprint, and if it's volatile by at most its binding. Any attraction in DFT's layers is left out, unless single atoms gather into islands. A gas with a calculated vapour pressure counts as volatile above 1e-4 Pa, a sharp switch that can itself start or stop the growth. Only this cycle's own layers lend their curves, so another cycle on this face may crowd the same fragment differently. A molecule that may lie on top of the layer takes almost no room, so one that evaporates slowly can pile up past a layer. A metal complex's saddle is raised as its reactants are, and any other by the mean of its two sides. There are no hydrogen bonds between unlike species, so NH3 and H2O are hindered too much. In 5678 of our rev-vdW-DF2 calculations of a fragment or a saddle in a layer of another, made after this rule was chosen, the mean rise was 0.52 eV, and 0.80 eV by this rule, whose mean error was 0.50 eV (77% of the rises' mean size). 40% of those layers were of O, CO, Cl or F, and 75% on pure metals. A full layer can jam, since a step's products need their whole size in it, which can give a false lack of growth. Growth can be very sensitive to those sizes: making one residue 7% smaller cut one cycle's a hundredfold, and giving fragments that differ only in H their own sizes, in place of one, moved some onsets by over 200 K, in several functionals alike. The model also assumes that H crowds only H, that bare metal atoms crowd only each other, that a co-reactant's own O, N, halogen, Si, B, Al or Zn species crowd only each other (but for O beside a halide or oxide precursor), and that all the rest crowd each other. In DFT's layers those groups do crowd each other. The assumption stands in for a real layer's defects and for reactions on top of it, so the groups' amounts can add up to more than a real face holds. One further run has a single group. Where a layer was calculated in two cells, and its lone fragment binds more strongly in the wider one than in the narrower, that gain is left out, as is any smaller repulsion."}, "checks_against_measurements": ["This model missed our pass mark against published processes (70% of each outcome right, and temperatures within 50 K, better than guessing their median and 75% in order). So did an earlier version, whose cases guided its changes. It ran at its own doses, on flat faces, and is fitted to no case, but wasn't built blind to any. Growth counted, self-limited or not, at any temperature that the paper tried, unless one foreign solid stayed favoured. The figures are rev-vdW-DF2's. Its new cases are too few for a pass. Of 6 processes that grew the metal, it grew it in 3, but all of those are just old cases with one more dose. In 6 that grew an oxide or a nitride, it grew no metal, but nothing else either. For 7 precursors, its temperatures of decomposition were a mean 219 K from the published ones (42% of the absolute temperature; +162 K with its sign), or 120 K (23%; +40 K) if their carbon can become graphite, against 85 K for guessing their median. Many of the published ones are only upper bounds, and one is disputed. On the old cases, which are no test of the changes, it grew the metal in 19 of the 24 that did (RPBE in 4, and rev-vdW-DF2 in 2 if every adsorbate crowds every other), and wrongly in 3 of the 11 that didn't. It was off by 78 K (16%; +58 K) in 18 lowest reported temperatures of growth, against 47 K for guessing, and by 267 K (50%; +255 K) in 8 of decomposition, or 126 K (24%; +37 K) with graphite, against 86 K. Temperatures outside 50 to 650 °C count as those ends, and without graphite 9 of the 15 precursors didn't decompose below 650 °C. Most of the processes that grew the metal burn the ligands of Ru, Rh or Ir, and none confirms the model's growth from a chloride, or of a silicide or an aluminide.", "Against the tabulated enthalpies of 26 whole reactions of 12 precursors (halides, carbonyls and RuO₄), for each molecule of precursor, the mean absolute error was 1.57 eV (47% of the mean size) in rev-vdW-DF2, 1.59 (47%) in r²SCAN+rVV10, 1.94 (57%) in optB88-vdW and 1.76 (52%) in RPBE. Every one was too far uphill in every method, so the methods' spread doesn't show this error. VASP repeated three of them in all but RPBE, and was a further 0.05 to 0.36 eV uphill (2% to 13% of the error). In rev-vdW-DF2, 93 differences between them of over 0.3 eV (5.1 on average) were 15% off, and 95% had the right sign. So rev-vdW-DF2 missed our pass mark (0.5 eV and 15%). For 3 that burn two precursors' ligands, the mean absolute error was 5.53 eV (8.9% of the mean size) in rev-vdW-DF2, 4.46 (7.1%) in r²SCAN+rVV10, 5.67 (9.1%) in optB88-vdW and 4.88 (7.8%) in RPBE. So rev-vdW-DF2 missed our pass mark (the same).", "Against 15 barriers of small molecules on Ru, Rh, Ir and NiAl, derived from measurements (three are those of functionals that match molecular beams, one of them RPBE), the mean absolute error was 0.41 eV (46% of the mean size) in rev-vdW-DF2, 0.50 (55%) in r²SCAN+rVV10, 0.35 (39%) in optB88-vdW and 0.16 (18%) in RPBE. On average rev-vdW-DF2 put the 7 from the gas 0.56 eV (77%) too low, the 5 splittings on the surface 0.29 eV (31%) too low and the 3 recombinations 0.28 eV (22%) too high. In rev-vdW-DF2, 29 differences between them of over 0.2 eV (0.87 on average) were 58% off, and 86% had the right sign. So rev-vdW-DF2 missed our pass mark (0.2 eV and 25%, with differences under 50% off and 85% right in sign). RPBE met it. Trends between faces are barely tested. No measured case had a halogen, a precursor or a large ligand, or was on Mo or a silicide.", "Against 9 binding energies of H, O and small molecules on Ru, Rh and Ir, derived from measurements, the mean absolute error was 0.33 eV (29% of the mean size) in rev-vdW-DF2, 0.49 (43%) in r²SCAN+rVV10, 0.33 (29%) in optB88-vdW and 0.29 (25%) in RPBE. In rev-vdW-DF2, all of them were too strong. RPBE's error is mostly that of NH₃ and two alkanes, which it binds too weakly or not at all. In rev-vdW-DF2, 7 differences between them of over 0.2 eV (0.61 on average) were 25% off, and 100% had the right sign. So rev-vdW-DF2 missed our pass mark (0.2 eV and 25%, with differences under 50% off and 85% right in sign). Trends between faces are barely tested. No measured case had a halogen, a precursor or a large ligand, or was on Mo or a compound."], "this_network": {"fragments": 102, "steps": {"with a saddle": 142, "with no saddle on their lowest proposed path": 7, "with an estimated top": 3, "dropped, since a fragment of theirs falls apart by itself": 1}, "layers": 16}, "how_steps_are_given": "Each functional's list is the reaction energy and the barrier (electronic, in eV), and log10 of the rate constant per second at 200, 300 and 400 °C. All are for the bare face, and count from reactants that lie apart, so crowding changes them. A rate is the constant times each reactant's coverage, and a landing's is for one site at its dose's pressure. The bonds and the prefactor are rev-vdW-DF2's, and the prefactor goes with the electronic barrier at 300 °C. The lists of fastest steps rank only scissions, chosen transfers and desorption, and not additions or most other reverse steps, which may be faster.", "cycle": {"simulation": "rev-vdW-DF2's at 450 °C", "outcome": "self-limited growth, off the film's composition, with solid Al2O3 favoured", "its last cycle's balance for each Ru atom, to two figures, without traces but with side reactions, which an endless supply of gas can make huge": "Ru(acac)2(CO)2(g) + 13 [Al(CH3)2Cl]2(g) + 180000 Al(CH3)2Cl(g) + 2 H2(g) → 0.1 Ru4Al13(s) + 0.56 RuAl2(s) + 0.023 RuAl6(s) + 0.099 Al(acac)(CH3)2(g) + 88000 Al(CH3)3(g) + 0.28 AlH(CH3)2(g) + 88000 Al(CH3)Cl2(g) + 3 AlCl3(g) + 540 AlCl(g) + 0.64 CH3CCC(CH3)O(g) + 0.054 CH2CCHCCH(g) + 0.72 CH3CHO(g) + 1.1 CH3CCH(g) + 0.39 C2H2(g) + 2.1 CO(g) + 1100 CH3(g) + 2.2 H2O(g)", "route": "One closed route along that cycle's net flows, for one unit of RuAl2. Others run beside it, so its net reaction needn't be the balance.", "net": {"reaction": "Ru(acac)2(CO)2(g) + 4 Al(CH3)2Cl(g) + 2 H2(g) → RuAl2(s) + 2 Al(CH3)Cl2(g) + CH3CCC(CH3)O(g) + CH3CHO(g) + CH3CCH(g) + 2 CO(g) + 6 CH3(g) + 2 H2O(g)", "electronic energy, and free energy at 200, 300 and 400 °C with each gas at 1 bar, in eV": {"rev-vdW-DF2": [15.0, 8.48, 7.25, 6.04], "r²SCAN+rVV10": [14.23, 7.72, 6.48, 5.27], "optB88-vdW": [15.17, 8.65, 7.42, 6.21], "RPBE": [12.86, 6.34, 5.11, 3.9]}, "agreement": "The functionals agree on the sign at 300 °C, where they differ by up to 2.31 eV, or 35% of its mean size.", "by_other_methods": {"about": "Enthalpy at 298 K, partly from measurement. The gases and the solid's free atoms are in each method, in Gaussians, with rev-vdW-DF2's vibrations. The atoms condense by their elements' measured enthalpies of sublimation (CRC Handbook, 2000), and a compound forms from its elements in rev-vdW-DF2. It has no spin–orbit coupling, whose lowering of a heavy atom would put deposition further downhill. No rate or simulation uses it. Against the tabulated enthalpies of 12 reductions of gaseous halides and oxides by H₂, the mean absolute error was 0.46 eV (20% of the mean size) in ωB97M-V, 0.55 (23%) in ωB97M(2) and 0.35 (15%) in CCSD(T). So ωB97M-V missed our pass mark (0.5 eV and 15%). On the 26 reactions by which the slabs' methods were checked, the mean absolute error was 0.72 eV (21% of the mean size) in ωB97M-V, 0.85 (25%) in ωB97M(2) and 0.32 (9.4%) in CCSD(T). On the 3 that burn ligands, the mean absolute error was 1.68 eV (2.7% of the mean size) in ωB97M-V, 1.68 (2.7%) in ωB97M(2) and 0.32 (2.1%) in CCSD(T) (on the 1 that gave a value). No scored case had Rh or Ir.", "enthalpy_at_25_°C_eV": {"CCSD(T)": 12.92, "ωB97M-V": 13.29, "ωB97M(2)": 13.87}}}, "doses": [{"dose": "Ru(acac)2(CO)2", "sum": "2/13 Ru4Al13(s) + Ru(acac)2(CO)2(g) → RuAl2(s) + 8/13 Ru(CO)2* + CH3CCC(CH3)O(g) + CH3CHO(g) + CH3CCH(g) + 10/13 CO(g) + 2 O*", "steps": [{"step": "Ru(acac)2(CO)2(g) → Ru(acac)2(CO)2*", "rev-vdW-DF2": [-4.51, 0.0, 3.6, 3.6, 3.6], "r²SCAN+rVV10": [-4.46, 0.0, 3.6, 3.6, 3.6], "optB88-vdW": [-4.86, 0.0, 3.6, 3.6, 3.6], "RPBE": [-2.2, 0.0, 3.6, 3.6, 3.6]}, {"step": "Ru(acac)2(CO)2* → Ru(acac)(CO)2* + acac*", "note": "In DFT further bonds parted beyond its top.", "rev-vdW-DF2": [-1.61, 0.81, 4.2, 5.6, 6.7], "r²SCAN+rVV10": [-1.42, 0.92, 3.0, 4.7, 5.9], "optB88-vdW": [-1.5, 0.78, 4.5, 5.9, 6.9], "RPBE": [-1.65, 0.81, 4.1, 5.6, 6.7], "bonds_at_the_saddle": "Ru–C 3.40 Å", "log10_prefactor": 12.8}, {"step": "Ru(acac)(CO)2* → Ru(CO)2* + acac*", "rev-vdW-DF2": [-0.17, 0.27, 10.9, 11.5, 11.8], "r²SCAN+rVV10": [0.15, 0.44, 9.2, 10.0, 10.5], "optB88-vdW": [-0.24, 0.24, 11.3, 11.7, 12.1], "RPBE": [-0.36, 0.02, 13.0, 13.1, 13.1], "bonds_at_the_saddle": "Ru–O 3.37 Å", "log10_prefactor": 13.8}, {"step": "acac* → CH3C(O)CC(CH3)O* + H*", "rev-vdW-DF2": [-0.01, 0.95, 5.5, 7.1, 8.2], "r²SCAN+rVV10": [0.02, 0.82, 6.9, 8.2, 9.2], "optB88-vdW": [-0.07, 1.06, 4.3, 6.1, 7.4], "RPBE": [-0.3, 0.83, 6.8, 8.2, 9.1], "bonds_at_the_saddle": "C–H 1.41 Å", "log10_prefactor": 15.4}, {"step": "acac* → CH3C(CH)O* + CH3CO*", "rev-vdW-DF2": [0.44, 0.46, 8.3, 9.1, 9.7], "r²SCAN+rVV10": [0.48, 0.48, 8.4, 9.2, 9.8], "optB88-vdW": [0.36, 0.41, 8.8, 9.6, 10.1], "RPBE": [0.0, 0.36, 9.4, 10.0, 10.5], "bonds_at_the_saddle": "C–C 2.15 Å", "log10_prefactor": 13.2}, {"step": "CH3C(O)CC(CH3)O* → CH3CCC(CH3)O* + O*", "rev-vdW-DF2": [0.4, 1.08, 1.5, 3.4, 4.8], "r²SCAN+rVV10": [0.63, 1.21, 0.1, 2.3, 3.8], "optB88-vdW": [0.28, 1.02, 2.2, 4.0, 5.2], "RPBE": [0.49, 1.41, -2.0, 0.5, 2.3], "bonds_at_the_saddle": "C–O 1.98 Å", "log10_prefactor": 13.0}, {"step": "CH3CCC(CH3)O* → CH3CCC(CH3)O(g)", "rev-vdW-DF2": [2.94, 2.94, -11.6, -6.2, -2.5], "r²SCAN+rVV10": [2.92, 2.92, -11.3, -6.0, -2.3], "optB88-vdW": [3.07, 3.07, -12.9, -7.3, -3.4], "RPBE": [1.91, 1.91, -0.6, 2.9, 5.2], "log10_prefactor": 19.6}, {"step": "CH3C(CH)O* → CH3C(C)O* + H*", "rev-vdW-DF2": [0.32, 1.39, -0.9, 1.4, 3.1], "r²SCAN+rVV10": [0.38, 1.5, -2.0, 0.5, 2.3], "optB88-vdW": [0.37, 1.49, -2.0, 0.6, 2.3], "RPBE": [0.5, 1.71, -4.2, -1.3, 0.7], "bonds_at_the_saddle": "C–H 1.64 Å", "log10_prefactor": 13.7}, {"step": "Ru(CO)2* → Ru(CO)* + CO*", "times": "5/13", "rev-vdW-DF2": [1.45, 2.0, -8.7, -5.1, -2.5], "r²SCAN+rVV10": [1.65, 2.22, -11.1, -7.0, -4.2], "optB88-vdW": [1.36, 1.98, -8.6, -5.0, -2.4], "RPBE": [1.35, 2.21, -11.0, -7.0, -4.1], "bonds_at_the_saddle": "Ru–C 3.40 Å", "log10_prefactor": 12.5}, {"step": "CH3C(C)O* → CH3CC* + O*", "rev-vdW-DF2": [0.34, 1.47, -2.1, 0.6, 2.4], "r²SCAN+rVV10": [0.55, 1.63, -3.9, -0.9, 1.2], "optB88-vdW": [0.21, 1.32, -0.5, 1.9, 3.5], "RPBE": [0.31, 1.5, -2.5, 0.3, 2.2], "bonds_at_the_saddle": "C–O 1.80 Å", "log10_prefactor": 13.5}, {"step": "CH3CO* + H* → CH3CHO*", "rev-vdW-DF2": [-0.38, 0.31, 8.9, 9.5, 9.9], "r²SCAN+rVV10": [-0.44, 0.28, 9.2, 9.7, 10.1], "optB88-vdW": [-0.36, 0.34, 8.6, 9.2, 9.6], "RPBE": [-0.26, 0.41, 7.8, 8.6, 9.1], "bonds_at_the_saddle": "C–H 1.79 Å", "log10_prefactor": 12.2}, {"step": "CH3CHO* → CH3CHO(g)", "rev-vdW-DF2": [1.68, 1.68, 0.3, 3.3, 5.4], "r²SCAN+rVV10": [1.59, 1.59, 1.2, 4.0, 6.0], "optB88-vdW": [1.81, 1.81, -1.1, 2.1, 4.3], "RPBE": [1.03, 1.03, 7.2, 8.9, 10.2], "log10_prefactor": 18.0}, {"step": "CH3CC* + H* → CH3CCH*", "rev-vdW-DF2": [-0.41, 0.5, 7.8, 8.7, 9.4], "r²SCAN+rVV10": [-0.44, 0.33, 9.6, 10.2, 10.6], "optB88-vdW": [-0.46, 0.6, 6.8, 7.9, 8.6], "RPBE": [-0.54, 0.61, 6.6, 7.7, 8.5], "bonds_at_the_saddle": "C–H 1.78 Å", "log10_prefactor": 13.1}, {"step": "CH3CCH* → CH3CCH(g)", "rev-vdW-DF2": [1.65, 1.65, -0.1, 2.8, 4.9], "r²SCAN+rVV10": [1.53, 1.53, 1.2, 3.9, 5.8], "optB88-vdW": [1.75, 1.75, -1.2, 1.9, 4.1], "RPBE": [1.16, 1.16, 5.1, 7.1, 8.5], "log10_prefactor": 17.3}, {"step": "Ru(CO)* → Ru* + CO*", "times": "5/13", "rev-vdW-DF2": [1.42, 1.91, -8.1, -4.6, -2.2], "r²SCAN+rVV10": [1.49, 1.99, -9.0, -5.4, -2.8], "optB88-vdW": [1.35, 1.91, -8.1, -4.6, -2.2], "RPBE": [1.37, 2.17, -10.9, -7.0, -4.2], "bonds_at_the_saddle": "Ru–C 3.42 Å", "log10_prefactor": 12.2}, {"step": "CO* → CO(g)", "times": "10/13", "rev-vdW-DF2": [0.86, 0.86, 6.8, 8.2, 9.2], "r²SCAN+rVV10": [0.86, 0.86, 6.7, 8.2, 9.1], "optB88-vdW": [0.88, 0.88, 6.6, 8.0, 9.0], "RPBE": [0.59, 0.59, 9.6, 10.5, 11.1], "log10_prefactor": 15.7}, {"step": "Ru* → Ru(s)", "times": "5/13", "reaction_energy_eV": {"rev-vdW-DF2": -1.54, "r²SCAN+rVV10": -1.83, "optB88-vdW": -1.37, "RPBE": -1.11}}, {"step": "1/5 Ru4Al13(s) → 4/5 RuAl2(s) + Al*", "times": "5/4", "reaction_energy_eV": {"rev-vdW-DF2": 0.85, "r²SCAN+rVV10": 1.13, "optB88-vdW": 0.81, "RPBE": 0.8}}, {"step": "4/13 Ru(s) + Al* → 1/13 Ru4Al13(s)", "times": "5/4", "reaction_energy_eV": {"rev-vdW-DF2": -1.43, "r²SCAN+rVV10": -1.78, "optB88-vdW": -1.38, "RPBE": -1.39}}]}, {"dose": "Al(CH3)2Cl", "sum": "4 Al(CH3)2Cl(g) + 8/13 Ru(CO)2* → 2/13 Ru4Al13(s) + 2 Al(CH3)Cl2(g) + 16/13 CO(g) + 6 CH3(g)", "steps": [{"step": "Al(CH3)2Cl(g) → Al(CH3)2Cl*", "times": "4", "rev-vdW-DF2": [-1.77, 0.0, 4.7, 4.9, 4.8], "r²SCAN+rVV10": [-1.95, 0.0, 4.0, 4.8, 4.8], "optB88-vdW": [-1.79, 0.0, 4.5, 4.9, 4.8], "RPBE": [-0.88, 0.0, 4.9, 4.9, 4.8]}, {"step": "Al(CH3)2Cl* → Al(CH3)2* + Cl*", "times": "2", "rev-vdW-DF2": [0.54, 0.54, 7.4, 8.4, 9.1], "r²SCAN+rVV10": [0.68, 0.68, 6.0, 7.2, 8.1], "optB88-vdW": [0.52, 0.52, 7.7, 8.7, 9.3], "RPBE": [0.38, 0.46, 8.2, 9.1, 9.7], "bonds_at_the_saddle": "Al–Cl 3.73 Å", "log10_prefactor": 13.2}, {"step": "Al(CH3)2Cl* → Al(CH3)Cl* + CH3*", "times": "2", "rev-vdW-DF2": [0.43, 0.88, 3.9, 5.6, 6.7], "r²SCAN+rVV10": [0.64, 1.2, 0.5, 2.7, 4.3], "optB88-vdW": [0.36, 0.81, 4.7, 6.2, 7.2], "RPBE": [0.23, 0.79, 4.9, 6.4, 7.4], "bonds_at_the_saddle": "Al–C 3.41 Å", "log10_prefactor": 13.3}, {"step": "Ru(CO)2* → Ru(CO)* + CO*", "times": "8/13", "values": "as above"}, {"step": "Al(CH3)2* → Al(CH3)* + CH3*", "times": "2", "rev-vdW-DF2": [0.34, 0.6, 6.4, 7.4, 8.2], "r²SCAN+rVV10": [0.66, 0.93, 2.8, 4.5, 5.7], "optB88-vdW": [0.33, 0.55, 6.9, 7.9, 8.6], "RPBE": [0.27, 0.68, 5.5, 6.7, 7.6], "bonds_at_the_saddle": "Al–C 3.56 Å", "log10_prefactor": 12.7}, {"step": "Al(CH3)Cl* + Cl* → Al(CH3)Cl2*", "times": "2", "rev-vdW-DF2": [-0.48, 0.04, 11.6, 11.7, 11.8], "r²SCAN+rVV10": [-0.62, 0.04, 11.6, 11.7, 11.8], "optB88-vdW": [-0.45, 0.04, 11.6, 11.7, 11.8], "RPBE": [-0.32, 0.13, 10.7, 11.0, 11.1], "bonds_at_the_saddle": "Al–Cl 3.89 Å", "log10_prefactor": 12.1}, {"step": "Al(CH3)Cl2* → Al(CH3)Cl2(g)", "times": "2", "rev-vdW-DF2": [2.19, 2.19, -4.9, -1.0, 1.8], "r²SCAN+rVV10": [2.31, 2.31, -6.1, -2.0, 0.9], "optB88-vdW": [2.25, 2.25, -5.4, -1.4, 1.4], "RPBE": [1.35, 1.35, 4.1, 6.5, 8.1], "log10_prefactor": 18.3}, {"step": "Ru(CO)* → Ru* + CO*", "times": "8/13", "values": "as above"}, {"step": "Al(CH3)* → Al* + CH3*", "times": "2", "rev-vdW-DF2": [-0.21, 0.18, 10.7, 11.0, 11.3], "r²SCAN+rVV10": [-0.04, 0.4, 8.4, 9.1, 9.6], "optB88-vdW": [-0.28, 0.11, 11.5, 11.7, 11.8], "RPBE": [-0.32, 0.21, 10.4, 10.8, 11.1], "bonds_at_the_saddle": "Al–C 2.97 Å", "log10_prefactor": 12.7}, {"step": "CO* → CO(g)", "times": "16/13", "values": "as above"}, {"step": "CH3* → CH3(g)", "times": "6", "rev-vdW-DF2": [2.35, 2.35, -8.4, -4.3, -1.4], "r²SCAN+rVV10": [2.12, 2.12, -5.9, -2.2, 0.3], "optB88-vdW": [2.38, 2.38, -8.7, -4.5, -1.6], "RPBE": [2.03, 2.03, -5.0, -1.5, 1.0], "log10_prefactor": 16.4}, {"step": "Ru* → Ru(s)", "times": "8/13", "values": "as above"}, {"step": "4/13 Ru(s) + Al* → 1/13 Ru4Al13(s)", "times": "2", "values": "as above"}]}, {"dose": "H2", "sum": "2 H2(g) + 2 O* → 2 H2O(g)", "steps": [{"step": "H2(g) → H2*", "times": "2", "rev-vdW-DF2": [-0.05, 0.0, 5.8, 5.7, 5.7], "r²SCAN+rVV10": [-0.04, 0.0, 5.8, 5.7, 5.7], "optB88-vdW": [-0.06, 0.0, 5.8, 5.7, 5.7], "RPBE": [0.01, 0.01, 5.8, 5.7, 5.7]}, {"step": "H2* → 2 H*", "times": "2", "rev-vdW-DF2": [-0.34, 0.86, 1.5, 2.9, 3.9], "r²SCAN+rVV10": [-0.15, 0.84, 1.6, 3.0, 4.0], "optB88-vdW": [-0.44, 0.91, 0.9, 2.4, 3.4], "RPBE": [-0.33, 0.98, 0.2, 1.8, 3.0], "bonds_at_the_saddle": "H–H 1.11 Å", "log10_prefactor": 10.4}, {"step": "H* + O* → OH*", "times": "4", "rev-vdW-DF2": [-0.07, 0.89, 3.7, 5.3, 6.4], "r²SCAN+rVV10": [-0.29, 0.73, 5.3, 6.6, 7.5], "optB88-vdW": [0.07, 1.06, 1.8, 3.7, 5.1], "RPBE": [-0.08, 0.95, 2.9, 4.7, 5.9], "bonds_at_the_saddle": "O–H 1.38 Å", "log10_prefactor": 13.0}, {"step": "2 OH* → H2O* + O*", "times": "2", "note": "Its lowest proposed path had no saddle. Any further barrier is the height of a pose on that path over the lowest one.", "rev-vdW-DF2": [1.03, 1.03, 2.8, 4.8, 6.2], "r²SCAN+rVV10": [1.04, 1.04, 2.7, 4.7, 6.2], "optB88-vdW": [1.05, 1.05, 2.6, 4.7, 6.1], "RPBE": [1.01, 1.02, 2.9, 4.9, 6.2], "log10_prefactor": 13.9}, {"step": "H2O* → H2O(g)", "times": "2", "rev-vdW-DF2": [0.6, 0.6, 9.6, 10.5, 11.1], "r²SCAN+rVV10": [0.69, 0.69, 8.6, 9.7, 10.4], "optB88-vdW": [0.6, 0.6, 9.6, 10.5, 11.1], "RPBE": [0.29, 0.29, 12.9, 13.1, 13.1], "log10_prefactor": 15.8}]}]}, "competing_reactions": {"fastest_steps_of_each_reactant_and_ligand": {"Ru(acac)2(CO)2*": [{"step": "Ru(acac)2(CO)2* → Ru(acac)(CO)2* + acac*", "values": "as above"}, {"step": "Ru(acac)2(CO)2* → Ru(acac)2(CO)* + CO*", "rev-vdW-DF2": [-0.55, 0.93, 3.3, 5.0, 6.2], "r²SCAN+rVV10": [-0.54, 0.96, 3.0, 4.7, 6.0], "optB88-vdW": [-0.55, 0.9, 3.6, 5.2, 6.4], "RPBE": [-0.57, 1.18, 0.6, 2.8, 4.3], "bonds_at_the_saddle": "Ru–C 2.87 Å", "log10_prefactor": 13.1}, {"step": "Ru(acac)2(CO)2* → Ru(CH3C(O)CC(CH3)O)(acac)(CO)2* + H*", "rev-vdW-DF2": [-0.32, 1.28, -0.2, 1.9, 3.4], "r²SCAN+rVV10": [-0.21, 1.38, -1.2, 1.1, 2.7], "optB88-vdW": [-0.29, 1.5, -2.5, 0.0, 1.8], "RPBE": [-0.55, 1.65, -4.1, -1.3, 0.7], "bonds_at_the_saddle": "C–H 1.55 Å", "log10_prefactor": 13.2}, {"step": "Ru(acac)2(CO)2* → Ru(acac)2(CO)2(g)", "rev-vdW-DF2": [4.51, 4.51, -27.6, -19.2, -13.3], "r²SCAN+rVV10": [4.46, 4.46, -27.0, -18.7, -12.9], "optB88-vdW": [4.86, 4.86, -31.3, -22.3, -15.9], "RPBE": [2.2, 2.2, -3.0, 1.1, 4.0], "log10_prefactor": 20.5}], "Al(CH3)2Cl*": [{"step": "Al(CH3)2Cl* → Al(CH3)2* + Cl*", "values": "as above"}, {"step": "Al(CH3)2Cl* → Al(CH3)Cl* + CH3*", "values": "as above"}, {"step": "Al(CH3)2Cl* → Al(CH3)2Cl(g)", "rev-vdW-DF2": [1.77, 1.77, 0.4, 3.6, 5.7], "r²SCAN+rVV10": [1.95, 1.95, -1.5, 2.0, 4.4], "optB88-vdW": [1.79, 1.79, 0.3, 3.4, 5.6], "RPBE": [0.88, 0.88, 9.9, 11.4, 12.4], "log10_prefactor": 19.2}], "H2*": [{"step": "H2* → H2(g)", "rev-vdW-DF2": [0.05, 0.05, 11.7, 11.7, 11.6], "r²SCAN+rVV10": [0.04, 0.04, 11.8, 11.7, 11.6], "optB88-vdW": [0.06, 0.06, 11.6, 11.6, 11.5], "RPBE": [-0.01, 0.0, 12.3, 12.1, 12.0], "log10_prefactor": 12.1}, {"step": "H2* → 2 H*", "values": "as above"}], "acac*": [{"step": "acac* → CH3C(CH)O* + CH3CO*", "values": "as above"}, {"step": "acac* → CH3CCHC(CH3)O* + O*", "rev-vdW-DF2": [-0.13, 0.65, 6.7, 7.9, 8.7], "r²SCAN+rVV10": [0.04, 0.67, 6.5, 7.7, 8.6], "optB88-vdW": [-0.24, 0.58, 7.5, 8.5, 9.3], "RPBE": [-0.19, 0.64, 6.8, 8.0, 8.8], "bonds_at_the_saddle": "C–O 1.93 Å", "log10_prefactor": 13.7}, {"step": "acac* → CH3C(O)CC(CH3)O* + H*", "values": "as above"}], "CO*": [{"step": "CO* → CO(g)", "values": "as above"}, {"step": "CO* → C* + O*", "rev-vdW-DF2": [-0.47, 0.68, 4.5, 5.7, 6.5], "r²SCAN+rVV10": [-0.29, 0.87, 2.5, 4.0, 5.1], "optB88-vdW": [-0.59, 0.61, 5.3, 6.3, 7.0], "RPBE": [-0.27, 1.0, 1.1, 2.9, 4.1], "bonds_at_the_saddle": "C–O 2.13 Å", "log10_prefactor": 11.7}], "CH3*": [{"step": "CH3* → CH2* + H*", "rev-vdW-DF2": [0.78, 1.94, -7.1, -3.8, -1.4], "r²SCAN+rVV10": [1.02, 2.0, -7.7, -4.3, -1.8], "optB88-vdW": [0.7, 2.04, -8.2, -4.7, -2.2], "RPBE": [0.83, 2.09, -8.7, -5.1, -2.5], "bonds_at_the_saddle": "C–H 1.45 Å", "log10_prefactor": 13.3}, {"step": "CH3* → CH3(g)", "values": "as above"}]}, "the_precursor_alone": {"about": "One dose and purge of the precursor on the clean face at 400 °C, in rev-vdW-DF2's simulation.", "gases_given_off_less_taken_up_per_nm2": {"Ru(acac)2(CO)2(g)": -2.7, "CH3CHCHC(CH3)O(g)": 1.8, "CH3CCH(g)": 1.8, "CH3CHO(g)": 1.1, "CH3CCC(CH3)O(g)": 1.1, "CH2CCHCCH(g)": 0.7, "CO(g)": 0.69}, "left_on_each_nm2": {"O*": 6.8, "Ru(CO)2*": 2.0, "Ru(CO)*": 0.65, "C2*": 0.15}, "one_of_its_routes": "Ru(acac)2(CO)2(g) → Ru(CO)2* + CH3CHCHC(CH3)O(g) + CH3CCC(CH3)O(g) + 2 O*", "steps": [{"step": "Ru(acac)2(CO)2(g) → Ru(acac)2(CO)2*", "values": "as above"}, {"step": "Ru(acac)2(CO)2* → Ru(acac)(CO)2* + acac*", "values": "as above"}, {"step": "Ru(acac)(CO)2* → Ru(CO)2* + acac*", "values": "as above"}, {"step": "acac* → CH3C(O)CC(CH3)O* + H*", "values": "as above"}, {"step": "acac* → CH3CCHC(CH3)O* + O*", "values": "as above"}, {"step": "CH3C(O)CC(CH3)O* → CH3CCC(CH3)O* + O*", "values": "as above"}, {"step": "CH3CCHC(CH3)O* + H* → CH3CHCHC(CH3)O*", "rev-vdW-DF2": [-0.92, 0.45, 8.6, 9.5, 10.1], "r²SCAN+rVV10": [-1.19, 0.26, 10.6, 11.1, 11.5], "optB88-vdW": [-0.85, 0.48, 8.2, 9.2, 9.8], "RPBE": [-0.91, 0.32, 10.0, 10.6, 11.0], "bonds_at_the_saddle": "C–H 1.83 Å", "log10_prefactor": 13.4}, {"step": "CH3CHCHC(CH3)O* → CH3CHCHC(CH3)O(g)", "rev-vdW-DF2": [2.71, 2.71, -9.4, -4.5, -1.0], "r²SCAN+rVV10": [2.69, 2.69, -9.2, -4.3, -0.9], "optB88-vdW": [2.83, 2.83, -10.6, -5.5, -1.9], "RPBE": [1.6, 1.6, 2.4, 5.3, 7.3], "log10_prefactor": 19.4}, {"step": "CH3CCC(CH3)O* → CH3CCC(CH3)O(g)", "values": "as above"}]}, "by_thermodynamics": {"about": "Each reactant's most favourable overall reaction by itself or with the film, whatever its rate, among the calculated solids and this network's gases, by rev-vdW-DF2's free energy at 300 °C.", "Ru(acac)2(CO)2": {"reaction": "4 RuAl(s) + Ru(acac)2(CO)2(g) → 2 Al2O3(s) + 5 Ru(s) + 17/2 C(s) + 7/2 CH4(g)", "electronic energy, and free energy at 200, 300 and 400 °C with each gas at 1 bar, in eV": {"rev-vdW-DF2": [-18.55, -19.09, -19.15, -19.19], "r²SCAN+rVV10": [-19.54, -20.08, -20.14, -20.18], "optB88-vdW": [-19.44, -19.98, -20.04, -20.08], "RPBE": [-13.99, -14.53, -14.59, -14.63]}, "agreement": "The functionals agree on the sign at 300 °C, where they differ by up to 5.55 eV, or 30% of its mean size."}, "Al(CH3)2Cl": {"reaction": "4/3 RuAl(s) + Al(CH3)2Cl(g) → 2/3 Ru2Al3(s) + 1/3 AlCl3(s) + 1/2 C(s) + 3/2 CH4(g)", "electronic energy, and free energy at 200, 300 and 400 °C with each gas at 1 bar, in eV": {"rev-vdW-DF2": [-1.63, -1.45, -1.41, -1.38], "r²SCAN+rVV10": [-1.81, -1.62, -1.59, -1.55], "optB88-vdW": [-1.58, -1.39, -1.36, -1.32], "RPBE": [-1.16, -0.98, -0.95, -0.91]}, "agreement": "The functionals agree on the sign at 300 °C, where they differ by up to 0.64 eV, or 48% of its mean size."}, "H2": "none"}, "decomposition_in_the_gas": {"method": "Single points in Gaussian bases in our DFT code, on PBE0-D3(BJ) structures, for the single steps that a search with the learned potential OrbMol-v2 found likeliest. Saddles have transition-state theory's rates, and bonds that break without one a ceiling, from rejoining at every collision. The rates are for 10 Pa of the vapour in 100 Pa of N2, and are forward ones alone, so less is lost where the products rejoin. Surfaces, chains and routes of several steps aren't counted, and can be far faster. Against 5 measured rates of silanes' and aluminium alkyls' eliminations at high pressure, the rates were off by a mean factor of 18.1 in ωB97M-V, 19.8 in PBE0-D3(BJ) and 86.0 in r²SCAN-D4. As free-energy barriers, in ωB97M-V, 8 differences between them of over 0.2 eV (0.68 on average) were 29% off, and 100% had the right sign. So ωB97M-V missed our pass mark (tenfold, with differences under 50% off and 85% right in sign). No transition metal's rate was checked, nor the slowing at low pressure. These rates aren't in the simulation.", "Ru(acac)2(CO)2": {"fastest_at_400_°C": "Ru(acac)2(CO)2 → Ru(acac)2(CO) + CO", "log10 of a ceiling on the calculated channels' forward rate per second at 200, 300 and 400 °C": {"ωB97M-V": [0.8, 3.8, 5.8], "PBE0-D3(BJ)": [-1.2, 2.2, 4.5], "r²SCAN-D4": [-3.8, 0.0, 2.6], "ωB97M(2)": [-1.1, 2.2, 4.6], "CCSD(T)": [-0.4, 2.8, 5.1]}}, "Al(CH3)2Cl": {"fastest_at_400_°C": "Al(CH3)2Cl → Al(CH3)Cl + CH3", "doubts": ["Some of these results are doubtful; see the notes after them."], "log10 of a ceiling on the calculated channels' forward rate per second at 200, 300 and 400 °C": {"ωB97M-V": [-21.8, -14.8, -9.9], "PBE0-D3(BJ)": [-19.4, -12.7, -8.2], "r²SCAN-D4": [-18.0, -11.5, -7.2], "ωB97M(2)": [-21.3, -14.4, -9.6], "CCSD(T)": [-20.6, -13.8, -9.1]}, "notes_on_the_results": {"doubts": ["The splitting of Al2(CH3)4Cl2 isn't counted as decomposition. In ωB97M-V, 0.942% of the formula units in 10 Pa are single Al(CH3)2Cl at 100 °C, and 100% at 400 °C. The total lacks their reactions with each other, and the oligomers' own channels."]}}, "H2": {"fastest_at_400_°C": "H2 → 2 H", "log10 of a ceiling on the calculated channels' forward rate per second at 200, 300 and 400 °C": {"ωB97M-V": [-39.8, -31.6, -25.8], "PBE0-D3(BJ)": [-38.0, -30.1, -24.5], "r²SCAN-D4": [-39.4, -31.3, -25.6], "ωB97M(2)": [-39.8, -31.6, -25.8], "CCSD(T)": [-40.2, -31.9, -26.1]}}}}, "simulated_growth": {"about": "Simulated every 25 °C. Growth is the metal's atoms a nm² in the last cycle, and counts from 0.15. It's unlimited, as in chemical vapour deposition, if it's over 30 or if a dose of the precursor by itself still deposits over a quarter as much after 200 to 1,900 s of it, on the shared steps, which lack any traps or routes that this cycle's add. That deposit may then still be changing, by tenfold or more. What one reactant deposits otherwise is named at about that share, and etching is a net loss of the metal. Such rates assume an endless supply of gas. Self-limited growth needn't be saturated, since the cycle may clear the residues that stop a reactant by itself. A window is where growth is self-limited, the metal's share of the deposit is within 9 at.% of the film's, the precursor doesn't go on depositing with its residues, and no foreign solid is named. One is named only if it's favoured at the end of every dose (in unlimited growth, of the precursor's), among the elements and the incomplete set of compounds, nearly all binary, that were calculated. The face also has to hold over one atom a nm² of each of its foreign elements, even if only in whole ligands, so a solid may be favoured within a window too. Of several, the one that gains most for each of its atoms is named, though another may be more stable. Wherever growth passed those tests as self-limited, up to five cycles were also run with the precursor's dose 100 times as long, and likewise with that of any co-reactant with Al or Zn. The precursor's part of a deposit is its metal, and that co-reactant's is all the rest. Unless that part was then under 4.5 atoms a nm², or under 7.5 times the usual growth, whole runs followed with the dose 10 and 100 times as long, and one that swings gives its mean. A rise from one length to the next is steep if each usual dose's length adds over 0.15 atoms a nm², and over a quarter of the usual growth. Growth doesn't count as self-limited where that part passes 45 atoms a nm² (80 for the precursor on a metal, with a co-reactant of Si or B, or with one of Al or Zn where the precursor alone deposits under 0.15) with or after a steep rise, even if it then levels off. Where the hundredfold dose gave under 45, but over 13.5 and over 22.5 times the usual growth, a dose 1,000 times as long was run too, which counts only if its own rise is steep. All those runs start from the clean face, which a longer dose can poison sooner, so a rise can be missed. The amounts are given up to 400 °C, and not for the further runs. All four functionals put every checked deposition from a halide, a carbonyl or RuO4 too far uphill, by about half of its enthalpy's mean size, so a lack of growth, or etching, may be false even where they agree.", "doubt": "As the precursor lands, a ligand already lets go of much of its hold on the metal, so its binding includes that, and its first barriers aren't those of the whole molecule. Whether a search finds such a form is partly chance, and can make similar precursors' binding differ by over 2 eV. The precursor's carbon has no sink in the model's main runs, so any that stays shuts the face, and limits the growth by assumption. A lack of deposition by the precursor alone, or a window's upper end, is therefore no sign that it's stable. In the other limit, if its carbon can also become graphite with no barrier, which may be too easy, the precursor alone still stops up to 650 °C in rev-vdW-DF2. Other residues, or fragments that don't reach bare C, can still shut the face, so that is no sign of stability either. Near or below the simulated amounts of O*, DFT's layers rebuild the face or react, so their saturation is unsure, and a real face may go on reacting.", "rev-vdW-DF2": {"outcomes": {"50 to 100 °C": "no growth of RuAl, with solid C favoured", "125 to 425 °C": "no growth of RuAl, with solid Al2O3 favoured", "475 to 500 °C": "self-limited growth, off the film's composition", "525 °C": "self-limited growth, off the film's composition; a dose converts or removes nearly all of the main solid within reach, so the amounts may depend on that assumed depth", "550 to 600 °C": "self-limited growth, off the film's composition, with solid Al2O3 favoured", "625 °C": "self-limited growth, off the film's composition, with solid Al2O3 favoured; a dose converts or removes nearly all of the main solid within reach, so the amounts may depend on that assumed depth", "650 °C": "self-limited growth, off the film's composition; a dose converts or removes nearly all of the main solid within reach, so the amounts may depend on that assumed depth"}, "°C": [100, 150, 200, 250, 300, 350, 400], "Ru in a cycle": [0, 0, 0, 0, 0, 0.014, 0.071], "Al in a cycle": [0, 0, 0.0072, 0.0053, 0, 0.034, 0.18], "Ru from the precursor alone, with no sink for its carbon": [0, 0, 0, 0, 0, 0, 0.027], "Ru from the precursor alone, if its residues can form solids, and its carbon graphite, with no barrier": [0, 0, 0, 0, 0, 0, 0.027], "still_changing_in_the_last_cycle": "200, 300 and 375 to 400 °C", "earlier_cycles_that_did_grow_where_the_last_doesn't,_if_ten_or_more": {"400 °C": 23}, "C left in broken ligands by its first dose": [9.7, 8.9, 4.8, 2.3, 2.1, 1.0, 0.35], "at_400_°C_where_the_cycles_give_no_growth": {"left_on_each_nm2": {"O*": 18, "Al*": 1.3, "Cl*": 0.94, "Ru(CO)2*": 0.48}}}, "r²SCAN+rVV10": {"outcomes": {"50 to 200 °C": "no growth of RuAl, with solid C favoured", "225 to 250 °C": "no growth of RuAl, with solid Al2O3 favoured", "275 °C": "no growth of RuAl, with solid Al2O3 favoured; the co-reactant by itself, from the clean face, goes on depositing its own metal", "300 to 425 °C": "the cycles deposit an excess of the co-reactant's metal, with solid Al2O3 favoured; the co-reactant by itself, from the clean face, goes on depositing its own metal", "450 to 525 °C": "the cycles deposit an excess of the co-reactant's metal, off the film's composition, with solid Al2O3 favoured; the co-reactant by itself, from the clean face, goes on depositing its own metal", "550 to 575 °C": "the cycles deposit an excess of the co-reactant's metal, off the film's composition; the co-reactant by itself, from the clean face, goes on depositing its own metal", "600 to 650 °C": "the cycles deposit an excess of the co-reactant's metal, off the film's composition; a dose converts or removes nearly all of the main solid within reach, so the amounts may depend on that assumed depth; the co-reactant by itself, from the clean face, goes on depositing its own metal"}, "°C": [100, 150, 200, 250, 300, 350, 400], "Ru in a cycle": [0, 0, 0, 0, 0, 0, 0.023], "Al in a cycle": [0, 0, 0.029, 0.11, 2.2, 16, 97], "Ru from the precursor alone, with no sink for its carbon": [0, 0, 0, 0, 0, 0, 0.014], "Ru from the precursor alone, if its residues can form solids, and its carbon graphite, with no barrier": [0, 0, 0, 0, 0, 0, 0.014], "atoms from Al(CH3)2Cl alone, in one dose after a long exposure of the clean face": [0, 0, 0.0052, 0.052, 1.2, 14, 97], "still_changing_in_the_last_cycle": "225 to 250 °C", "C left in broken ligands by its first dose": [9.0, 7.3, 6.1, 5.8, 1.3, 0.51, 0.15], "at_275_°C_where_the_cycles_give_no_growth": {"left_on_each_nm2": {"O*": 6.9, "Al*": 5.7, "Ru(CO)*": 1.6, "Ru(CO)2*": 1.5}, "most_limiting_step": "Ru(CO)* → Ru* + CO*, in the dose and purge of Al(CH3)2Cl. Its barrier on the bare face is 1.99 eV. Made ten times faster both ways, it raises the growth a few cycles later from 4e-05 to 0.0004, the most of 2 tried that pile up no residue. Over the last 20 of 200 more cycles the mean growth is 0.00039 with that haste, and 4e-05 without. It makes a bare adatom, which real growth may not need."}}, "optB88-vdW": {"outcomes": {"50 to 125 °C": "no growth of RuAl, with solid C favoured", "150 to 475 °C": "no growth of RuAl, with solid Al2O3 favoured", "500 °C": "self-limited growth, off the film's composition", "525 °C": "self-limited growth, off the film's composition; a dose converts or removes nearly all of the main solid within reach, so the amounts may depend on that assumed depth", "550 to 650 °C": "self-limited growth, off the film's composition, with solid Al2O3 favoured"}, "°C": [100, 150, 200, 250, 300, 350, 400], "Ru in a cycle": [0, 0, 0, 0, 0, 0.015, 0.0062], "Al in a cycle": [0, 0, 0.02, 0.0086, 0, 0.033, 0.13], "Ru from the precursor alone, with no sink for its carbon": [0, 0, 0, 0, 0, 0, 0.027], "Ru from the precursor alone, if its residues can form solids, and its carbon graphite, with no barrier": [0, 0, 0, 0, 0, 0, 0.027], "still_changing_in_the_last_cycle": "175 to 200, 275 and 375 to 450 °C", "earlier_cycles_that_did_grow_where_the_last_doesn't,_if_ten_or_more": {"400 °C": 18}, "C left in broken ligands by its first dose": [9.6, 9.4, 7.5, 2.1, 0.04, 0.012, 0], "at_400_°C_where_the_cycles_give_no_growth": {"left_on_each_nm2": {"O*": 22, "Cl*": 0.91, "Al*": 0.45}, "most_limiting_step": "None was found within a few cycles, but making 2 OH* → H2O* + O* ten times faster both ways helps later. Over the last 20 of 200 more cycles the mean growth is 0.0069 with that haste, and 0.00026 without. No other step was followed so long."}}, "RPBE": {"outcomes": {"50 to 150 °C": "no growth of RuAl, with solid C favoured", "175 to 250 °C": "no growth of RuAl, with solid Al2O3 favoured", "275 °C": "no growth of RuAl, with solid Al2O3 favoured; the co-reactant by itself, from the clean face, goes on depositing its own metal", "300 to 450 °C": "the cycles deposit an excess of the co-reactant's metal, with solid Al2O3 favoured; the co-reactant by itself, from the clean face, goes on depositing its own metal", "475 to 525 °C": "the cycles deposit an excess of the co-reactant's metal, off the film's composition, with solid Al2O3 favoured; the co-reactant by itself, from the clean face, goes on depositing its own metal", "550 °C": "growth, off the film's composition, with solid Al2O3 favoured; the co-reactant by itself, from the clean face, goes on depositing its own metal", "575 to 650 °C": "self-limited growth, off the film's composition, with solid Al2O3 favoured"}, "°C": [100, 150, 200, 250, 300, 350, 400], "Ru in a cycle": [0, 0, 0, 0, 0, 0, 0], "Al in a cycle": [0, 0, 0.013, 0.11, 2.0, 22, 96], "Ru from the precursor alone, with no sink for its carbon": [0, 0, 0, 0, 0, 0, 0], "Ru from the precursor alone, if its residues can form solids, and its carbon graphite, with no barrier": [0, 0, 0, 0, 0, 0, 0], "atoms from Al(CH3)2Cl alone, in one dose after a long exposure of the clean face": [0, 0, 0.015, 0.14, 2.3, 22, 96], "still_changing_in_the_last_cycle": "200 to 250 °C", "C left in broken ligands by its first dose": [9.3, 9.2, 9.2, 8.7, 4.7, 0.44, 0.0089], "at_275_°C_where_the_cycles_give_no_growth": {"left_on_each_nm2": {"Al*": 5.8, "O*": 4.8, "Ru(CO)2*": 2.3, "Cl*": 0.86}}}, "rev-vdW-DF2, if every adsorbate crowds every other": {"50 to 100 °C": "no growth of RuAl, with solid C favoured", "125 to 475 °C": "no growth of RuAl, with solid Al2O3 favoured", "500 to 525 °C": "self-limited growth, off the film's composition", "550 to 650 °C": "self-limited growth, off the film's composition, with solid Al2O3 favoured"}, "rev-vdW-DF2, if a metal atom can join or leave the film with one halogen, as at a kink": {"50 to 100 °C": "no growth of RuAl, with solid C favoured", "125 to 425 °C": "no growth of RuAl, with solid Al2O3 favoured", "450 °C": "self-limited growth, off the film's composition, with solid Al2O3 favoured", "475 to 500 °C": "self-limited growth, off the film's composition", "525 °C": "self-limited growth, off the film's composition; a dose converts or removes nearly all of the main solid within reach, so the amounts may depend on that assumed depth", "550 to 600 °C": "self-limited growth, off the film's composition, with solid Al2O3 favoured", "625 °C": "self-limited growth, off the film's composition, with solid Al2O3 favoured; a dose converts or removes nearly all of the main solid within reach, so the amounts may depend on that assumed depth", "650 °C": "self-limited growth, off the film's composition; a dose converts or removes nearly all of the main solid within reach, so the amounts may depend on that assumed depth"}}, "one_simulated_cycle": {"about": "Cycle 68 of rev-vdW-DF2's simulation at 450 °C, on each nm². Only the largest amounts are given.", "doses": [{"dose": "Ru(acac)2(CO)2", "gases_given_off_less_taken_up": {"CH3CCH(g)": 0.3, "Ru(acac)2(CO)2(g)": -0.26, "CH3CHO(g)": 0.19, "CO(g)": 0.18, "CH3CCC(CH3)O(g)": 0.17, "C2H2(g)": 0.1, "H2(g)": 0.045}, "left_after_its_purge": {"O*": 20, "Al*": 1.4, "Ru(CO)2*": 0.23, "Ru(CO)*": 0.15}, "change_in_solids": {"RuAl2(s)": 0.14}}, {"dose": "Al(CH3)2Cl", "gases_given_off_less_taken_up": {"Al(CH3)2Cl(g)": -46000, "Al(CH3)3(g)": 23000, "Al(CH3)Cl2(g)": 23000, "CH3(g)": 280, "AlCl(g)": 140, "[Al(CH3)2Cl]2(g)": -3.3, "AlCl3(g)": 0.79}, "left_after_its_purge": {"O*": 20, "Al*": 1.6, "Cl*": 0.58, "Ru(CO)2*": 0.15, "Ru(CO)*": 0.12}, "change_in_solids": {"RuAl2(s)": -0.42, "Ru4Al13(s)": 0.13, "RuAl6(s)": 0.022}}, {"dose": "H2", "gases_given_off_less_taken_up": {"H2(g)": -0.58, "H2O(g)": 0.58, "AlCl(g)": 0.47, "CO(g)": 0.14}, "left_after_its_purge": {"O*": 19, "Al*": 1.5, "Cl*": 0.11, "Ru(CO)2*": 0.096, "Ru(CO)*": 0.085}, "change_in_solids": {"RuAl2(s)": 0.43, "Ru4Al13(s)": -0.083}}]}, "simulated_window_up_to_400_°C": {"rev-vdW-DF2": "none", "r²SCAN+rVV10": "none", "optB88-vdW": "none", "RPBE": "none", "agreement": "No functional has one.", "rev-vdW-DF2, if every adsorbate crowds every other": "none", "rev-vdW-DF2, if a metal atom can join or leave the film with one halogen, as at a kink": "none"}}